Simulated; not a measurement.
{"formula": "InGa6Sn2", "space_group": "C2/m", "property": "orbital make-up of the electronic states", "method": {"name": "r²SCAN, with Löwdin's projections of the states", "program": "our DFT code", "known_error": "In our tests on 61 crystals, our DFT code and VASP agreed within 0.05 eV on a centre and 1 point on a share nine times in ten, but another choice of orbitals often changes a share by 10 to 60% of itself, and typically moves a centre by 0.1 eV, or by 0.3 for an early metal's d and 0.7 for a metal's p."}, "notes": ["Our DFT code projects the states on free atoms' orbitals, made orthogonal by Löwdin's method, and our own script averages over energy, so counts and shares are approximate.", "A shell's centre is the mean energy of the middle 80% of its filled states, over all its element's atoms, and its marks are the means around their 10% and 90% points. Its count includes its share of the bonds, so a formally empty shell has one too.", "Energies are from the Fermi level, and states are counted down to −17 eV. A shell may have gaps between its marks, so its centre is a mean and needn't be a level. Weight in a distant band can pull a mark far out, and the centre too.", "Densities of states are of both spins, and are converged to about 5%, except beside narrow peaks and in dips. Those at the Fermi level are averaged over about 0.1 eV, so beside a steep edge they take in its tail.", "The rest of the states lies in shells that aren't named, such as most elements' outer s, or in no orbital, as between the atoms.", "These states are calculated without spin–orbit coupling, which would split In 5p and Sn 5p.", "The remaining notes are on the crystal's structure and ground state.", "r²SCAN puts grey tin, the reference for Sn, about 0.1 eV per atom too far below white tin, the metal (against the real difference in Mehl et al., arXiv:2010.07168). So a metal's formation energy can be about 0.1 eV too high for each Sn atom, as our fit to measured intermetallics also finds, with a wide scatter. That changes its energy above the hull only where elemental Sn is a competing phase."], "caution": "The crystal's structure or ground state is in some doubt; see the notes after the results.", "values": {"filled_shells": {"In 5s": {"electrons_per_atom": 1.2, "centre_eV": -4.71, "lower_mark_eV": -9.0, "upper_mark_eV": -0.9}, "In 5p": {"electrons_per_atom": 1.5, "centre_eV": -4.15, "lower_mark_eV": -9.2, "upper_mark_eV": -0.7}, "Ga 4s": {"electrons_per_atom": 1.2, "centre_eV": -6.1, "lower_mark_eV": -9.8, "upper_mark_eV": -1.8}, "Ga 4p": {"electrons_per_atom": 2.0, "centre_eV": -3.74, "lower_mark_eV": -8.7, "upper_mark_eV": -0.7}, "Sn 5s": {"electrons_per_atom": 1.4, "centre_eV": -6.97, "lower_mark_eV": -10.1, "upper_mark_eV": -2.4}, "Sn 5p": {"electrons_per_atom": 2.3, "centre_eV": -3.2, "lower_mark_eV": -8.0, "upper_mark_eV": -0.7}}, "states_at_the_fermi_level_per_eV_per_atom": 0.36, "mean_states_per_eV_per_atom_in_ranges_from_the_fermi_level": {"−1.5 to 0 eV": 0.4, "−0.3 to 0 eV": 0.35, "0 to 0.3 eV": 0.36, "0 to 1.5 eV": 0.44}, "shares_at_the_fermi_level_percent": {"Ga 4p": 45, "Sn 5p": 20, "Ga 4s": 15, "In 5p": 8, "In 5s": 5, "Sn 5s": 4, "the rest": 2}, "states_at_the_fermi_level_per_eV_per_atom_of_its_element": {"In 5s": 0.16, "In 5p": 0.26, "Ga 4s": 0.078, "Ga 4p": 0.24, "Sn 5s": 0.071, "Sn 5p": 0.33}}, "structure": {"cell": {"a": 12.677, "b": 6.879, "c": 4.793, "beta": 82.56}, "sites": [["In", "2a", 0, 0, 0], ["Ga", "4h", 0, 0.2978, 0.5], ["Ga", "8j", 0.1777, 0.1955, 0.6925], ["Sn", "4i", 0.3548, 0, 0.9261]], "relaxed_in": "r²SCAN", "starting_structure": "a calculated one from the Alexandria database"}, "ground_state": {"method": "r²SCAN", "program": "our DFT code", "energy_above_hull_meV_per_atom": 131, "magnetic_order": "none"}, "notes_on_the_results": {"notes": ["Within 1.5 eV of the Fermi level the density of states, per eV and atom and averaged over about 0.1 eV, is highest (0.53) at +1.20 eV. Within 1.5 eV of the Fermi level it is lowest (0.31) at −0.45 eV.", "The remaining notes are on the crystal's structure and ground state.", "The crystal's relaxation moved far from the starting structure."]}, "run_times": {"this_property": ["Our DFT code, r²SCAN single point with density of states (9 atoms, 288 k-points, 1,694-point k-mesh for the density of states): 50 s on 16 vCPUs (Intel Xeon)."]}}